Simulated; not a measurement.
{"formula": "Ag2Cr2TiS6", "space_group": "P-31m", "property": "magnetocrystalline anisotropy and orbital moments", "method": {"name": "r²SCAN with spin–orbit coupling, in the projected form, by second variation", "program": "dft", "known_error": "On insulators with first-row d³ or high-spin d⁵ ions in our tests, it missed the measured anisotropy by up to 0.35 meV per magnetic atom. On eight of those in the DFT code, second variation missed by up to 0.13 meV, which was half of that crystal's measured value, and gave the wrong sign for one with a tiny anisotropy. r²SCAN has no unique form for spins that can tilt. On 60 random magnets with small cells, in the DFT code but with older PAW data and coarser k-meshes, the spin–orbit part in its multicollinear form, which we trust less, differed from the projected form's by a median of 21%, and had the other sign for 6. In the projected form, second variation came within 10% of self-consistent runs for 56 of the 58 of those that had both."}, "notes": ["The anisotropy is for 0 K, and includes the dipolar energy. We haven't tested the orbital moments against measurements.", "The remaining notes are on the crystal's structure and ground state.", "r²SCAN can choose the wrong magnetic order, or give one to a crystal that really has none."], "caution": "Some of these results are doubtful; see the notes after them.", "values": {"anisotropy_constant_MJ_per_m3": -0.062, "anisotropy_energy_meV_per_magnetic_atom": -0.039, "easy_plane_at_right_angles_to": "c", "direction_is_clear_of_the_known_error": false, "orbital_moments_μB": {"spins along c": {"Cr": -0.018}, "spins along [1 −1 0]": {"Cr": -0.019}}}, "structure": {"cell": {"a": 6.037, "c": 6.423}, "sites": [["Ag", "2c", "1/3", "2/3", 0], ["Cr", "2d", "1/3", "2/3", 0.5], ["Ti", "1b", 0, 0, 0.5], ["S", "6k", 0.3338, 0, 0.2886]], "relaxed_in": "r²SCAN", "starting_structure": "a calculated one from the Alexandria database"}, "ground_state": {"method": "r²SCAN", "program": "dft", "energy_above_hull_meV_per_atom": 24, "magnetic_order": "antiferromagnetic"}, "notes_on_the_results": {"notes": ["In the calculated order, spins are parallel out to 6.04 Å, and opposed in all of the Cr–Cr pairs at 6.42 Å and in none at 6.97 Å. The real crystal's pattern can be another.", "Spin–orbit coupling is added to the collinear state by second variation. In r²SCAN the spin moments within atomic spheres are Cr ±2.74 μB. Without spin–orbit coupling, and on a rough k-mesh, the gap is about 0.8 eV.", "The spins come out lying in the plane at right angles to c. Along c they cost 0.0392 meV per magnetic atom more, so K = −0.062 MJ/m³. K is less than semilocal functionals usually miss by in an insulator, so which direction is easier isn't settled.", "In meV per magnetic atom, the energy along [1 −1 0] less that along c is made of +0.016 from spin–orbit coupling in second variation and −0.055 from the dipolar fields between the atoms (without a sample's shape). Half the change in each element's spin–orbit energy is Ag +0.007, Cr +0.010, Ti −0.001, S +0.000. That splits what two elements cause together equally between them, and would add up to the first part if second order were exact.", "Orbital moments are means over a site's atoms, projected on orthogonalised (Löwdin) atomic orbitals, in second variation, and positive where parallel to the atom's spin.", "The dipolar part is summed over the spin density of the run without spin–orbit coupling. It leaves out each atom's field on itself, taking an atom to be all the points that lie nearest to it. With touching spheres as the atoms, it would be −0.054 meV per magnetic atom, in place of −0.055.", "In its projected form, r²SCAN sees the spin density only along the direction that is being tested, so a tilt of the spins away from that direction has no exchange field.", "The finest k-mesh has 384 points, with a smearing of 0.05 eV. The directions are compared by their free energies at that smearing. The PAW data and the cutoff, of 528 eV, are the defaults of the DFT code.", "The remaining notes are on the crystal's structure and ground state.", "The crystal's relaxation began in space group C2/m with 11 atoms in the primitive cell, and ended within 0.03 Å of the higher symmetry of space group P-31m.", "Without a U, the gap in r²SCAN of a compound with moments on an open d shell can be several times too narrow."]}, "run_times": {"this_property": ["r²SCAN single point (22 atoms, 48 k-points, spin-polarised): 54 s on 8 vCPUs (Intel Xeon).", "NumPy and SciPy, dipolar sum over the spin density: 22 s on 8 vCPUs (Intel Xeon).", "r²SCAN single point with force-theorem magnetic anisotropy, continued from the converged state (22 atoms, 48 k-points, 384-point k-mesh for the non-self-consistent bands, spin-polarised): 6.2 min on 8 vCPUs (Intel Xeon).", "Together these used 59 vCPU-minutes."]}}